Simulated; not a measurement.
{"formula": "CaTiO3", "space_group": "Pm-3m", "property": "relaxed structure and ground state", "method": {"name": "B3LYP", "program": "dft", "in_general": "The crystal is relaxed with density functional theory in a plane-wave PAW code, using B3LYP, a hybrid functional that was fitted to molecules, with a fifth of exact exchange, with spin. DFT starts from a learned potential's guess (PET-MAD or PET-OMat) where that lies near the starting structure, and from the starting structure too where the guess goes far. A few collinear magnetic orders are tried wherever a moment survives, and the relaxation keeps the starting symmetry unless such an order lowers it. All this is at 0 K, for perfectly ordered crystals, without zero-point energy, spin–orbit coupling, a Hubbard U or long-range dispersion forces. Here r²SCAN relaxes each crystal first and searches its magnetic orders. B3LYP then relaxes it again on a coarser k-mesh, and its energy is corrected to the usual mesh by the change that r²SCAN shows between the two. In HSE06, where we tested it, that leaves an error of about 2 meV per atom in an insulator, and up to 20 in a metal. Where both functionals give a crystal no moments and a gap of over 0.15 eV, and r²SCAN shows that the coarser mesh displaces its structure, that is corrected in the same way."}, "values": {"volume_Å3_per_atom": 11.6, "density_g_per_cm3": 3.89, "band_gap_eV": 3.68, "least_direct_gap_eV": 4.16, "magnetic_order": "none"}, "structure": {"cell": {"a": 3.871}, "sites": [["Ca", "1a", 0, 0, 0], ["Ti", "1b", 0.5, 0.5, 0.5], ["O", "3c", 0, 0.5, 0.5]], "relaxed_in": "B3LYP", "starting_structure": "a calculated one from the Materials Project", "before_relaxation": {"space_group": "Pm-3m", "cell": {"a": 3.889}, "sites": [["Ca", "1a", 0, 0, 0], ["Ti", "1b", 0.5, 0.5, 0.5], ["O", "3c", 0, 0.5, 0.5]]}}, "notes_on_the_results": {"notes": ["Relaxed CaTiO₃: space group Pm-3m, 5 atoms in the primitive cell, 11.60 Å³ per atom, 3.89 g/cm³", "Neighbours: Ca has 12 O at 2.74 Å [CaO₁₂ cuboctahedron]. Ti has 6 O at 1.94 Å [TiO₆ octahedron]. O has 2 Ti at 1.94 Å (180° apart) and 4 Ca at 2.74 Å. The shortest Ca–Ti distance is 3.35 Å, Ca–Ca 3.87 Å and Ti–Ti 3.87 Å.", "Formation energy: −3.385 eV per atom, from fcc Ca (space group Fm-3m), hcp Ti (space group P6_3/mmc) and O₂ molecules.", "Magnetism: no moments.", "r²SCAN had relaxed the crystal to 11.43 Å³ per atom.", "Band gap (B3LYP): 3.68 eV, indirect, from R to Γ. The least direct gap is 4.16 eV, at Γ. On this structure r²SCAN's gap is 2.29 eV, and its least direct gap is 2.77 eV."], "on_the_method": {"caveats": ["At room temperature the crystal is orthorhombic, so a measurement may be of that form and not of this one."]}}, "run_times": {"this_calculation": ["r²SCAN single point, 4 runs (5 atoms): from 3 s (256 k-points, spin-polarised) to 5 s (686 k-points) on 4 vCPUs, summing to 15 s.", "r²SCAN relaxation (5 atoms, 256 k-points, 4 steps): 3 s on 4 vCPUs (AMD EPYC).", "B3LYP relaxation (5 atoms, 5×5×5 k-mesh, 4 steps): 11 s on 16 vCPUs (Intel Xeon).", "r²SCAN single point with band energies, 2 runs (5 atoms, 256 k-points): 4 s (bands at 44 k-points) and 6 s (bands at 4 k-points) on 4 vCPUs (Intel Xeon).", "B3LYP single point (5 atoms, 256 k-points): 6 s on 16 vCPUs (Intel Xeon).", "Together these used 6.4 vCPU-minutes."]}}